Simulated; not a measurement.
{"material": "amorphous Fe₆₅Zr₂₀Co₉Si₆", "nominal_atomic_percent": {"Co": 9.0, "Fe": 65.0, "Si": 6.0, "Zr": 20.0}, "how_its_cells_were_made": "The learned potential PET-OMat-S 1.0 cooled 4 melts of about 100 atoms (starting temperature 1900 to 2200 K) at 20 to 24 K/ps, with its pressure corrected to DFT's, to 45% of their starting temperature, and then to 300 K in a few ps. VASP, in r²SCAN at one k-point, with collinear spin from a ferromagnetic start, then relaxed each glass's atoms and volume at 0 K. So fast a quench leaves more disorder than a real glass has, and the composition may really crystallise or unmix.", "cell": "Number 1 of 4. One cell's values scatter about the glass's.", "atoms_in_the_cell": {"Co": 8, "Fe": 64, "Si": 6, "Zr": 20}, "structure": {"method": "A learned potential's quench, relaxed in r²SCAN by VASP.", "cubic_cell_side_angstrom": 11.114, "positions_angstrom": {"Co": [[8.48, 4.8, 8.74], [1.03, 2.9, 7.47], [8.02, 6.49, 10.69], [2.78, 4.02, 0.79], [6.81, 9.45, 7.98], [3.36, 3.57, 7.87], [2.46, 1.03, 8.13], [1.88, 4.21, 9.63]], "Fe": [[5.04, 8.06, 6.44], [3.16, 10.88, 5.83], [10.77, 3.57, 9.19], [1.9, 6.35, 10.93], [2.28, 1.01, 3.91], [1.41, 2.59, 2.24], [5.53, 0.25, 1.06], [1.75, 8.12, 9.07], [4.32, 10.74, 3.14], [8.61, 10.68, 9.22], [4.17, 5.78, 7.12], [10.7, 9.31, 9.01], [1.89, 5.86, 8.0], [0.07, 0.61, 8.47], [5.57, 6.61, 0.16], [7.6, 7.8, 1.74], [4.58, 8.56, 2.09], [3.22, 3.48, 3.71], [3.94, 7.35, 9.06], [9.65, 2.2, 4.96], [6.43, 1.07, 3.1], [2.71, 8.0, 6.72], [6.57, 2.55, 0.99], [6.17, 0.25, 9.86], [4.6, 1.61, 4.57], [8.62, 0.15, 3.85], [4.6, 3.82, 5.68], [2.23, 4.67, 5.79], [10.45, 1.65, 1.46], [3.39, 8.95, 4.43], [3.26, 8.56, 11.11], [0.84, 3.01, 4.61], [6.55, 4.48, 10.35], [6.03, 8.14, 4.09], [4.72, 1.44, 7.08], [0.57, 0.9, 6.03], [3.97, 1.97, 1.88], [7.5, 5.17, 1.58], [0.25, 7.83, 7.23], [10.73, 10.67, 11.05], [1.81, 8.0, 2.38], [3.73, 11.01, 10.86], [1.35, 10.03, 7.35], [2.73, 2.24, 5.96], [10.98, 0.73, 3.53], [0.65, 8.5, 0.14], [8.35, 2.36, 2.83], [7.44, 2.13, 9.77], [10.54, 7.22, 3.66], [10.38, 9.52, 2.11], [8.12, 6.33, 4.07], [1.75, 10.37, 9.85], [4.97, 4.38, 1.17], [7.41, 8.06, 6.07], [6.19, 5.91, 5.58], [8.71, 8.04, 8.32], [8.58, 8.85, 3.87], [9.72, 7.59, 5.7], [8.14, 4.02, 5.41], [6.9, 0.73, 7.7], [4.16, 5.05, 9.68], [7.18, 1.81, 5.44], [1.23, 6.88, 5.2], [5.87, 6.37, 2.6]], "Si": [[6.63, 9.86, 2.63], [9.77, 1.45, 10.13], [3.59, 6.42, 1.5], [8.27, 5.97, 6.75], [9.15, 8.68, 10.8], [0.45, 4.38, 0.51]], "Zr": [[1.49, 5.35, 2.91], [9.33, 10.26, 6.51], [1.4, 1.86, 10.67], [4.54, 2.39, 10.09], [6.05, 10.47, 5.42], [10.61, 6.35, 9.48], [0.7, 9.49, 4.64], [9.16, 2.24, 7.53], [8.27, 0.13, 0.94], [10.69, 4.94, 6.38], [9.0, 3.74, 0.12], [6.17, 3.81, 3.57], [6.37, 6.69, 8.51], [6.27, 3.7, 7.62], [9.93, 4.22, 3.11], [4.13, 9.98, 8.35], [3.88, 6.34, 4.33], [10.16, 6.67, 1.32], [6.25, 9.02, 10.75], [1.9, 10.61, 1.68]]}}, "density": {"method": "The volume that VASP's r²SCAN gave after the learned potential's quench.", "known_error": "Against 31 measured amorphous metals it was 3% high on average, and its root-mean-square error in a change was 9%.", "g_per_cm3": 7.3}}